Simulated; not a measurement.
{"molecule": "IrFCl", "what": "The cross section and rate for the ionisation of chlorofluoroiridium by electrons, with its polarisability, in the gas", "formula": "ClFIr", "about": "Each species is calculated as one molecule in vacuum, in its lowest form found. Molecules are chosen to fill series, and some have never been made.", "series": ["The ions of MFCl, in the gas", "The ions of IrClX, in the gas", "The ions of IrFX, in the gas", "The ions of IrFₙCl, in the gas", "The ions of IrF₂₋ₙClₙ, in the gas", "The ions of IrFClₙ, in the gas"], "method": {"structure": "The lowest form found of the neutral, a quartet, from starts that the learned potential OrbMol-v2 proposed. It was relaxed in ωB97X-D3(BJ), in PySCF.", "cross_section": "The binary-encounter-Bethe (BEB) model of Kim and Rudd (Phys. Rev. A 50, 3954), a formula with no fitted constant, on the binding and kinetic energies of Hartree–Fock orbitals from PySCF 2.15.1. Those are in def2-TZVP. The level with the largest share (98%) of the orbital that ωB97X-D3(BJ)'s ion lacks is moved to ωB97M-V's vertical ionisation energy, as is any that lies above that, and the others keep Hartree–Fock's energies, which are often too deep. The rates depend strongly on those levels, so they're rougher than the peak. It's the total over all the ions that a collision gives, but leaves out excitation followed by autoionisation. Orbitals of like energies are listed together. Atoms beyond Ne have that basis uncontracted, and SBKJC core potentials, after Huo and Kim (Chem. Phys. Lett. 319, 576). Ionisation from those cores is left out.", "on_G₀W₀'s_levels": "The same sum, on ωB97X-D3(BJ)'s orbitals in that basis, with their binding energies from PySCF's G₀W₀ (density-fitted, by analytic continuation), and with no level moved. Each estimates a band of the photoelectron spectrum, without spin–orbit coupling, though beyond about 20 eV a real band often breaks up into satellites. Levels that DFT puts deeper than 40 eV only keep DFT's energies, and are marked so. A level's make-up is Löwdin's, in the free atoms' orbitals. Each spin has levels of its own, which only roughly stand for the ion's multiplets.", "dipole_and_polarisability": "ωB97M-V without its VV10 term, in PySCF, with all electrons in x2c-TZVPPall and diffuse functions. The polarisability is the electronic part alone, from the dipole in small static fields."}, "checks_against_measurements": ["On 1 measured peak cross section of a transition metal's compound, BEB on Hartree–Fock's levels is off by 0.30 Å² (2.0%), but that is too few to judge. BEB on G₀W₀'s levels is off by 9.7%.", "The rates, and the cross sections away from the peak, aren't checked.", "On 23 measured first photoelectron bands of transition metals' compounds (mostly closed shells), G₀W₀ is off by a mean of 0.25 eV (2.6%) and at most 0.7 eV, which passes the limit of 5% that was set beforehand. Their deeper levels aren't checked.", "On 16 measured polarisabilities (of hydrides, halides, three metallocenes and OsO4), ωB97M-V is off by a mean of 0.31 Å³ (3.6%), which passes the limit of 6% that was set beforehand, as do its trends. It had no case like this one, so this counts as unchecked."], "vertical_ionisation_energy_eV": {"ωB97M-V": 10.33, "PBE0-D3(BJ)": 10.07, "r²SCAN-D4": 10.01, "B2GP-PLYP-D3(BJ)": 10.2, "CCSD(T)": 10.24}, "Hartree–Fock_orbitals_[binding_eV,kinetic_eV,electrons]": [[10.8, 38.9, 1, "moved to the ionisation energy"], [12.5, 39.5, 3], [13.2, 23.5, 2], [13.4, 60.1, 1], [14.7, 39.8, 1], [14.9, 47.7, 1], [15.3, 62.3, 1], [15.8, 67.1, 2], [16.3, 63.1, 1], [16.5, 77.3, 2], [18.8, 68.4, 3], [19.4, 67.6, 1], [29.9, 16.3, 2], [41.7, 105.3, 2], [66.7, 61.1, 3], [72.7, 60.2, 3], [115.2, 46.4, 1], [119.5, 45.5, 1], [714.6, 1013.4, 2]], "BEB_cross_section_Å²": {"12 eV": 0.0917, "15 eV": 0.704, "20 eV": 2.44, "30 eV": 5.17, "50 eV": 7.59, "70 eV": 8.29, "100 eV": 8.34, "200 eV": 7.01, "500 eV": 4.32, "1000 eV": 2.68}, "its_peak": {"eV": 86, "Å²": 8.4}, "BEB_rate_coefficient_for_Maxwellian_electrons_m³_per_s": {"kT = 2 eV": {"value": 1e-16, "with_the_methods'_highest_and_lowest_ionisation_energies": [1e-16, 1.1e-16]}, "kT = 3 eV": {"value": 1.1e-15, "with_the_methods'_highest_and_lowest_ionisation_energies": [1.1e-15, 1.1e-15]}, "kT = 5 eV": {"value": 8.5e-15, "with_the_methods'_highest_and_lowest_ionisation_energies": [8.5e-15, 8.7e-15]}, "kT = 10 eV": {"value": 5e-14, "with_the_methods'_highest_and_lowest_ionisation_energies": [5e-14, 5.1e-14]}}, "on_G₀W₀'s_levels": {"G₀W₀_levels_[binding_eV,kinetic_eV,electrons,make-up]": [[10.0, 38.6, 1, "46% Ir 6s, 45% Ir 5d"], [11.1, 59.0, 1, "100% Ir 5d"], [11.2, 55.9, 2, "47% Cl 3p, 40% Ir 5d"], [11.3, 40.5, 1, "44% Ir 6s, 44% Ir 5d"], [12.5, 60.5, 1, "100% Ir 5d"], [12.7, 30.4, 2, "81% Cl 3p"], [13.2, 61.3, 1, "100% Ir 5d"], [13.8, 46.0, 1, "65% Cl 3p, 30% F 2p"], [13.9, 50.8, 3, "52% Cl 3p, 35% F 2p"], [14.6, 72.2, 2, "79% F 2p"], [15.9, 65.7, 2, "52% F 2p, 43% Ir 5d"], [16.6, 66.3, 1, "55% F 2p, 21% Ir 5d"], [17.2, 65.2, 1, "50% F 2p, 25% Ir 5d"], [25.7, 16.5, 2, "90% Cl 3s"], [35.9, 106.7, 2, "93% F 2s"], [61.0, 61.2, 3, "99% Ir 5p", "DFT's"], [63.4, 60.8, 3, "100% Ir 5p", "DFT's"], [105.5, 46.9, 2, "99% Ir 5s", "DFT's"], [673.6, 1012.9, 2, "100% F 1s", "DFT's"]], "BEB_cross_section_Å²": {"12 eV": 0.239, "15 eV": 1.27, "20 eV": 3.51, "30 eV": 6.61, "50 eV": 9.24, "70 eV": 9.93, "100 eV": 9.9, "200 eV": 8.2, "500 eV": 5.0, "1000 eV": 3.08}, "its_peak": {"eV": 82, "Å²": 10.0}, "BEB_rate_coefficient_for_Maxwellian_electrons_m³_per_s": {"kT = 2 eV": 1.8e-16, "kT = 3 eV": 1.7e-15, "kT = 5 eV": 1.2e-14, "kT = 10 eV": 6.6e-14}, "agreement": "Its first level, at 10.02 eV, is 3% below ωB97M-V's vertical ionisation energy. Its peak is 19% above that on Hartree–Fock's levels, and its rate at kT = 3 eV is 60% above theirs."}, "in_ωB97M-V": {"dipole_moment_D": 0.93, "mean_polarisability_Å³": 7.59}, "atoms_in_ωB97X-D3(BJ)_Å": "Ir 0.000 0.000 0.000; F -1.113 -1.439 -0.458; Cl 1.281 1.671 0.520", "run_times": ["ωB97X-D3(BJ) relaxations of a neutral species, with its vibrations, and its single points in four functionals and with spin–orbit coupling, and its ions at that structure, its Hartree–Fock orbitals and its dipole in small fields, in PySCF (3 atoms): 716 s on 4 vCPUs (AMD EPYC).", "ωB97X-D3(BJ) single points of a neutral and its cation, with the neutral's Hartree–Fock orbitals and G0W0 levels, in PySCF (3 atoms): 36 s on 4 vCPUs (AMD EPYC)."]}